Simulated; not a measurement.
{"formula": "La7OsBr12", "space_group": "R-3", "property": "magnetic ordering temperature, exchange couplings and magnons", "method": {"name": "r²SCAN+rVV10 fit to collinear orders' energies, with a classical Monte Carlo", "program": "The DFT code and UppASD 6.0.2", "known_error": "Our tests had too few crystals with such spins to give its error."}, "notes": ["These values belong to the calculated collinear order, which may well not be the real one, and another order would have others.", "The couplings are from the energies of collinear orders, with the relaxed crystal held. 6 runs were made, in cells of up to 40 atoms. The k-meshes have 18 to 27 points. The order's distortion, which is averaged out of the structure, is left out of these runs too. It lowers the calculated order, so the model can understate that order's stability and its ordering temperature.", "The Curie–Weiss temperature is much rougher than an ordering temperature, and can have the wrong sign where couplings compete.", "With the same couplings, quantum spins S would have mean-field and Curie–Weiss temperatures (S + 1)/S times as large as these classical ones.", "An element's sites are numbered as they come in the structure.", "The values leave out spin–orbit coupling.", "The remaining notes are on the crystal's structure and ground state.", "r²SCAN+rVV10 can choose the wrong magnetic order, or give one to a crystal that really has none."], "caution": "Some of these results are doubtful; see the notes after them.", "values": {"curie_temperature_K": null}, "structure": {"cell": {"a": 15.41, "c": 10.306}, "sites": [["La", "3a", 0, 0, 0], ["La", "18f", 0.0427, 0.1656, 0.3406], ["Os", "3b", 0, 0, 0.5], ["Br", "18f", 0.0247, 0.5873, 0.1624], ["Br", "18f", 0.0488, 0.1862, 0.8467]], "relaxed_in": "r²SCAN+rVV10", "starting_structure": "a calculated one from the Alexandria database"}, "ground_state": {"method": "r²SCAN+rVV10", "program": "dft", "energy_above_hull_meV_per_atom": 25, "magnetic_order": "ferromagnetic", "kind_of_order_is_decided_in_this_method": false}, "notes_on_the_results": {"notes": ["The fit is too poor for any of the figures below to be given as a value. Such a misfit comes from couplings of more than two spins, from orbitals that are filled differently in different orders, or from longer couplings than could be fitted.", "No d or f shell in it has a moment of over 0.25 μB, so the model takes the atoms with the largest moments for its spins. Such moments needn't act as rigid spins, so its temperatures may be far off.", "They are fitted to E = −Σ J e·e over pairs of unit vectors, so a positive J favours parallel spins. There is 1 coupling, out to 9.5 Å, which takes in those of longer bonds. The fit misses the energies by 16 meV per spin, where those energies span 32 meV per spin. The spins are La1 1.0 μB, as their shares of the net moment when all are parallel.", "The chief couplings in meV, each with the first atom's number of such neighbours: La1–La1 +3.45 (6 at 9.54 Å).", "All of one atom's couplings add up to: La1 +20.7 meV.", "In the model this order is stable against every small turn, so no spiral, canting or other order lies lower.", "In a classical Monte Carlo (UppASD) it orders at 58 K, against 80 K in mean field. The order's stiffness depends on distant couplings, which stand in for all longer ones, so the Monte Carlo's figure is rough. The Curie–Weiss temperature is +80 K for these classical spins.", "Magnons, by UppASD's linear spin-wave theory without anisotropy: their band is 83 meV wide, and the stiffness D of ħω = Dq² is 547 meV Å², the geometric mean of three principal values that run from 240 to 820. That is an exchange stiffness A of 0.31 pJ/m. But the long waves depend too much on distant couplings for that to be given as a value.", "The remaining notes are on the crystal's structure and ground state.", "The magnetic order is undecided, since the orders that were compared may have ended in different structures or states.", "A distortion to a lower symmetry strains the crystal by up to 1.1% and shifts atoms by up to 0.08 Å, which is averaged out in the structure that is given.", "In r²SCAN+rVV10, a gap as narrow as this crystal's is often half the real one, or less."]}, "run_times": {"this_property": ["r²SCAN+rVV10 single point, 6 runs (40 atoms, spin-polarised): from 29 s (3×3×3 k-mesh) to 4.0 min (18 k-points) on 16 vCPUs, summing to 12 min.", "UppASD, classical Heisenberg Monte Carlo temperature scan with the model's ground state and spin waves (1 spin and 3 couplings per cell, supercells of some thousands of spins): 14 s on 16 vCPUs (Intel Xeon).", "Together these used 3.2 vCPU-hours."]}}